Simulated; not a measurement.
{"material": "amorphous SiO₂/largely crystalline HfO₂ with an oxide layer of 75% Na and 25% Li", "family": "dipole layers between amorphous silica and largely crystalline hafnia", "design": {"dopant": "Li", "codopant": "Na", "share": 75}, "added_cations_1e14_per_cm2": {"Li": 1.81, "Na": 5.44}, "method": "Learned potentials made this structure. NEP89 quenched the two films, and PET-MAD relaxed them, and then, with every mass set to 25 u, melted the middle of the stack at 5000 K, held it at 3200 K for 4.5 ps, cooled it to 1400 K in 9 ps and then to 100 K, and relaxed it. r²SCAN at 500 eV (PAW, Γ point, dipole correction) then relaxed it for up to 12 steps, towards 0.12 eV/Å. Atoms tagged 0 stayed where the potentials put them, and those tagged 2 moved as one body. The undoped stacks' and crystalline oxides' values were calculated beforehand in the DFT code, with the same PAW files. A threshold shift is the vacuum step of a blank, which is the same stack with a layer of HfO₂, less this stack's.", "check_against_measurements": "This method missed its check: for six elements, differences between mean shifts were 0.32 V off, where 0.25 was allowed and predicting no change gives 0.44. That supports a large change's direction, and not its size. The other quantities are unchecked. No measured shift was compared for Li. No measured shift was compared for Na.", "limits": "There is no silicon channel, gate metal or fixed charge, and the layer was put at the interface by hand. The potentials have no explicit long-range electrostatics. PET-MAD's energies favour large dipoles more than r²SCAN's do, so it probably exaggerates differences between layers. The slab's free faces can set its gap. The melt's height is fixed by an assumed volume for each oxide, which the added thickness mostly repeats.", "note": "This is one small glass. Its step scatters from glass to glass by 0.6 to 1.2 V, depending on the layer, so only the mean of many is a prediction. A state's shares are as the DFT code divides it among the atoms, and another division would give other shares.", "zero_of_the_shifts": "The blank only adds HfO₂ to HfO₂, which should shift nothing, yet its vacuum step lies 0.26 ± 0.05 V from that of the stack with no layer, for an unknown cause. So the zero of these shifts is unsure by about that much, and those from the blank were mostly more negative than the measured ones.", "threshold_shift_of_all_cells_V": {"mean": -1.454, "standard_error": 0.088, "cells": 125, "mean_from_the_stack_with_no_layer": -1.189}, "r2SCAN": {"vacuum_step_hafnia_less_silica_eV": -1.108, "slab_gap_eV": 4.028, "highest_filled_state_shares": {"O": 0.93, "Si": 0.04, "Hf": 0.01, "Li": 0.02, "Na": 0.0}, "lowest_empty_state_shares": {"O": 0.4, "Si": 0.0, "Hf": 0.6, "Li": 0.0, "Na": 0.0}, "threshold_shift_V": -0.683, "largest_force_left_eV_per_angstrom": 0.051, "dopants": {"Li": {"effective_coordination_number": 2.28, "oxygen_bond_angstrom": 1.858, "share_of_its_oxygens_on_Si": 0.6, "share_of_its_oxygens_on_Hf": 0.4}, "Na": {"effective_coordination_number": 4.62, "oxygen_bond_angstrom": 2.416, "share_of_its_oxygens_on_Si": 0.52, "share_of_its_oxygens_on_Hf": 0.68}}, "Si_O_Si_bridges": 43, "oxygens_on_one_Si": 10, "O_O_bonds": 0}, "structure_from_the_learned_potentials": {"cell_angstrom": [10.5, 10.5, 28.0], "elements": "O O Si O Si O Si O O O O Si O Si O O Si O O O O O O Si O O O O Si O O O Si Si Si O O Si O O Si O Si O O Si Si O O Si O Si Si O Si Si O O O O O O O O O O O Si O O Si Si Hf O O Hf O Hf Hf O O O O O O Hf O Hf O O O O O Hf Hf O Hf Hf O O Hf Hf O O Hf Hf Hf O O Hf O Hf O O O O O O Hf Hf O O O Hf O Hf O O O O O O O O O O O O Hf O O O Hf Hf Li O O O Na Na Na Na Na O Na Li", "tags": "111000110001001010101111110011110111101001001100010100001011100110110101222222112212222211212222122111211211212111222212121211211121111121121121111111111111", "positions_angstrom": [[6.776, 2.554, 10.323], [5.715, 6.231, 12.59], [1.237, 5.709, 10.747], [10.055, 2.446, 9.078], [4.059, 4.326, 6.128], [10.076, 6.903, 7.92], [4.372, 7.131, 12.961], [5.991, 1.592, 12.66], [9.13, 8.247, 6.041], [6.52, 6.773, 7.883], [8.006, 0.011, 5.973], [4.015, 8.14, 10.068], [5.602, 4.932, 6.062], [1.937, 6.441, 5.82], [1.158, 7.111, 9.849], [5.473, 0.71, 6.71], [7.098, 5.398, 12.289], [7.048, 4.171, 8.115], [6.898, 10.341, 11.129], [9.766, 10.467, 7.826], [9.147, 0.32, 10.225], [5.624, 8.226, 10.028], [3.274, 9.598, 9.726], [3.229, 0.781, 9.571], [4.996, 4.452, 9.688], [0.714, 6.174, 12.184], [3.003, 5.303, 5.282], [2.064, 6.485, 7.445], [9.064, 1.293, 15.319], [8.484, 6.054, 12.735], [1.984, 1.726, 10.116], [3.321, 6.172, 13.787], [3.913, 1.186, 6.554], [8.337, 9.554, 10.796], [6.55, 4.037, 9.676], [3.599, 7.658, 11.562], [2.715, 5.096, 10.346], [9.46, 9.825, 6.336], [7.246, 5.108, 10.674], [7.665, 1.368, 8.168], [1.809, 9.397, 6.078], [8.111, 8.199, 9.877], [6.841, 5.403, 7.06], [6.835, 9.361, 8.086], [9.314, 9.05, 11.942], [0.612, 2.644, 10.338], [6.793, 7.977, 8.942], [0.389, 10.054, 5.552], [3.007, 0.001, 5.845], [6.079, 1.281, 11.071], [3.948, 2.685, 5.836], [3.732, 5.26, 9.081], [1.074, 7.456, 8.281], [0.328, 6.162, 5.515], [9.141, 1.09, 8.842], [9.542, 6.713, 6.393], [10.129, 1.024, 14.128], [3.537, 4.511, 7.609], [4.606, 1.159, 10.379], [7.14, 3.945, 13.032], [0.471, 4.285, 10.398], [3.166, 1.264, 8.0], [1.465, 8.93, 7.64], [0.17, 2.205, 11.847], [3.861, 6.899, 9.01], [2.218, 7.992, 5.316], [1.991, 0.447, 12.973], [6.482, 2.678, 13.83], [8.254, 5.712, 6.28], [1.396, 2.89, 14.029], [6.946, 0.243, 7.216], [0.899, 1.535, 13.208], [9.745, 8.861, 22.281], [2.741, 2.363, 20.712], [7.99, 4.767, 22.707], [7.993, 0.953, 21.192], [9.739, 2.366, 20.709], [4.492, 0.953, 21.195], [2.71, 4.994, 18.388], [8.033, 6.512, 19.101], [2.741, 7.611, 20.695], [0.993, 10.005, 22.713], [2.546, 7.562, 16.733], [7.996, 10.01, 22.713], [9.743, 5.084, 20.893], [6.243, 8.862, 22.285], [6.241, 10.338, 20.903], [0.994, 6.199, 21.175], [0.775, 7.986, 14.362], [0.851, 3.72, 18.117], [4.489, 10.009, 22.718], [2.606, 4.898, 16.414], [9.748, 7.612, 20.693], [2.743, 3.617, 22.293], [6.242, 3.62, 22.288], [7.99, 2.324, 22.664], [6.158, 7.283, 18.532], [9.741, 3.618, 22.291], [9.744, 10.338, 20.897], [4.566, 8.508, 13.738], [6.216, 10.494, 18.022], [9.746, 7.574, 13.121], [4.494, 2.322, 22.669], [4.2, 3.577, 18.544], [7.874, 8.601, 16.04], [0.993, 0.952, 21.191], [9.645, 2.515, 18.573], [6.606, 7.068, 16.644], [0.992, 7.563, 22.651], [2.599, 8.364, 18.561], [0.993, 4.761, 22.709], [1.149, 3.462, 15.985], [9.48, 7.582, 16.822], [1.358, 6.338, 19.06], [6.243, 5.085, 20.887], [7.995, 7.569, 22.646], [6.238, 2.364, 20.708], [2.744, 5.082, 20.895], [9.455, 8.09, 18.695], [7.993, 6.202, 21.173], [2.616, 2.175, 16.564], [4.494, 4.766, 22.709], [6.263, 9.853, 16.154], [2.742, 8.86, 22.283], [7.662, 9.009, 18.37], [1.849, 6.515, 15.15], [0.988, 2.318, 22.666], [4.346, 6.28, 18.974], [8.195, 8.278, 14.186], [6.051, 1.861, 17.151], [6.245, 7.614, 20.694], [5.203, 3.094, 14.621], [0.837, 1.251, 19.079], [4.928, 8.87, 18.429], [9.789, 2.377, 16.395], [0.339, 5.186, 15.207], [4.496, 7.568, 22.646], [4.69, 1.045, 19.13], [6.186, 2.948, 18.712], [2.742, 10.336, 20.899], [7.868, 1.209, 19.035], [2.784, 10.179, 17.719], [4.493, 6.2, 21.174], [2.75, 1.5, 18.395], [4.507, 2.528, 16.144], [8.04, 3.747, 18.404], [8.938, 10.429, 16.143], [0.721, 8.941, 18.692], [0.767, 9.596, 16.159], [8.657, 5.425, 16.899], [3.505, 3.817, 13.392], [4.497, 8.537, 15.955], [10.029, 4.279, 12.972], [7.719, 1.932, 14.643], [6.336, 9.883, 13.614], [2.939, 9.454, 12.989]]}, "structure_after_r2SCAN": {"cell_angstrom": [10.5, 10.5, 28.0], "elements": "O O Si O Si O Si O O O O Si O Si O O Si O O O O O O Si O O O O Si O O O Si Si Si O O Si O O Si O Si O O Si Si O O Si O Si Si O Si Si O O O O O O O O O O O Si O O Si Si Hf O O Hf O Hf Hf O O O O O O Hf O Hf O O O O O Hf Hf O Hf Hf O O Hf Hf O O Hf Hf Hf O O Hf O Hf O O O O O O Hf Hf O O O Hf O Hf O O O O O O O O O O O O Hf O O O Hf Hf Li O O O Na Na Na Na Na O Na Li", "tags": "111000110001001010101111110011110111101001001100010100001011100110110101222222112212222211212222122111211211212111222212121211211121111121121121111111111111", "positions_angstrom": [[6.77, 2.558, 10.314], [5.68, 6.226, 12.566], [1.23, 5.716, 10.745], [10.055, 2.446, 9.078], [4.059, 4.326, 6.128], [10.076, 6.903, 7.92], [4.34, 7.132, 12.934], [5.923, 1.598, 12.637], [9.13, 8.247, 6.041], [6.52, 6.773, 7.883], [8.006, 0.011, 5.973], [4.008, 8.138, 10.05], [5.602, 4.932, 6.062], [1.937, 6.441, 5.82], [1.163, 7.117, 9.844], [5.473, 0.71, 6.71], [7.065, 5.397, 12.268], [7.048, 4.171, 8.115], [6.897, 10.354, 11.12], [9.766, 10.467, 7.826], [9.15, 0.315, 10.219], [5.616, 8.232, 10.019], [3.262, 9.594, 9.715], [3.219, 0.777, 9.566], [4.984, 4.439, 9.685], [0.683, 6.187, 12.172], [3.003, 5.303, 5.282], [2.064, 6.485, 7.445], [9.002, 1.278, 15.268], [8.447, 6.044, 12.734], [1.983, 1.728, 10.112], [3.278, 6.186, 13.754], [3.913, 1.186, 6.554], [8.33, 9.559, 10.796], [6.542, 4.039, 9.67], [3.575, 7.647, 11.532], [2.713, 5.111, 10.346], [9.46, 9.825, 6.336], [7.231, 5.129, 10.651], [7.665, 1.368, 8.168], [1.809, 9.397, 6.078], [8.108, 8.201, 9.88], [6.841, 5.403, 7.06], [6.835, 9.361, 8.086], [9.31, 9.057, 11.94], [0.609, 2.64, 10.333], [6.793, 7.977, 8.942], [0.389, 10.054, 5.552], [3.007, 0.001, 5.845], [6.067, 1.286, 11.053], [3.948, 2.685, 5.836], [3.73, 5.262, 9.081], [1.074, 7.456, 8.281], [0.328, 6.162, 5.515], [9.141, 1.09, 8.842], [9.542, 6.713, 6.393], [10.094, 1.017, 14.098], [3.537, 4.511, 7.609], [4.607, 1.148, 10.348], [7.097, 3.933, 12.981], [0.482, 4.281, 10.404], [3.166, 1.264, 8.0], [1.465, 8.93, 7.64], [0.135, 2.19, 11.823], [3.87, 6.895, 8.991], [2.218, 7.992, 5.316], [1.972, 0.466, 12.942], [6.432, 2.685, 13.795], [8.254, 5.712, 6.28], [1.346, 2.902, 13.988], [6.946, 0.243, 7.216], [0.866, 1.538, 13.186], [9.598, 8.878, 22.218], [2.594, 2.381, 20.65], [7.843, 4.785, 22.645], [7.847, 0.971, 21.13], [9.592, 2.383, 20.647], [4.345, 0.971, 21.133], [2.576, 5.002, 18.336], [7.88, 6.51, 19.037], [2.595, 7.629, 20.633], [0.846, 10.023, 22.65], [2.447, 7.55, 16.692], [7.849, 10.027, 22.651], [9.596, 5.102, 20.83], [6.097, 8.88, 22.222], [6.095, 10.356, 20.841], [0.848, 6.217, 21.113], [0.705, 7.994, 14.363], [0.757, 3.717, 18.069], [4.343, 10.026, 22.656], [2.512, 4.891, 16.358], [9.601, 7.629, 20.63], [2.597, 3.634, 22.231], [6.096, 3.638, 22.226], [7.844, 2.341, 22.602], [6.014, 7.293, 18.468], [9.594, 3.635, 22.229], [9.598, 10.356, 20.835], [4.543, 8.516, 13.694], [6.1, 10.502, 17.958], [9.688, 7.575, 13.124], [4.347, 2.339, 22.606], [4.086, 3.617, 18.504], [7.746, 8.587, 15.983], [0.846, 0.97, 21.129], [9.516, 2.519, 18.516], [6.452, 7.066, 16.581], [0.846, 7.581, 22.589], [2.476, 8.366, 18.512], [0.846, 4.779, 22.647], [1.05, 3.47, 15.939], [9.341, 7.544, 16.745], [1.206, 6.342, 18.999], [6.096, 5.102, 20.825], [7.849, 7.587, 22.584], [6.091, 2.382, 20.646], [2.598, 5.099, 20.833], [9.335, 8.05, 18.615], [7.847, 6.22, 21.111], [2.514, 2.176, 16.509], [4.348, 4.784, 22.647], [6.163, 9.862, 16.093], [2.596, 8.878, 22.221], [7.552, 9.007, 18.295], [1.781, 6.503, 15.105], [0.842, 2.336, 22.603], [4.193, 6.324, 18.915], [8.104, 8.282, 14.13], [5.91, 1.864, 17.084], [6.098, 7.632, 20.632], [5.169, 3.146, 14.592], [0.692, 1.255, 19.017], [4.808, 8.893, 18.354], [9.702, 2.366, 16.346], [0.26, 5.186, 15.129], [4.35, 7.586, 22.584], [4.56, 1.068, 19.065], [6.048, 2.947, 18.647], [2.596, 10.354, 20.837], [7.725, 1.218, 18.973], [2.641, 10.184, 17.675], [4.346, 6.218, 21.112], [2.61, 1.502, 18.337], [4.404, 2.505, 16.061], [7.911, 3.741, 18.329], [8.845, 10.411, 16.082], [0.587, 8.923, 18.616], [0.666, 9.578, 16.133], [8.428, 5.418, 16.784], [3.463, 3.848, 13.363], [4.374, 8.578, 15.906], [9.992, 4.278, 12.925], [7.665, 1.923, 14.587], [6.297, 9.908, 13.584], [2.933, 9.479, 12.954]]}, "run_times": ["melt and quench of 2 cells with the learned potential PET-MAD, 64 runs (156 atoms): 2,071 to 7,393 s each on 4 vCPUs (AMD EPYC, Intel Xeon).", "r²SCAN relaxation, 126 runs (156 atoms): 105 to 1,042 s each on 16 vCPUs (AMD EPYC, Intel Xeon).", "HSE06 single point, 4 runs (156 atoms): 309 to 415 s each on 16 vCPUs (AMD EPYC)."]}